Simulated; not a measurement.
{"fragment": "C", "formula": "C", "face": "CoSi₂(111)", "about": "Part of a network of reactions for the thermal atomic layer deposition of CoSi2 on itself. The slab was cut from the crystal at rev-vdW-DF2's lattice (a = 5.349 Å), and is 10.7 Å thick, with its lowest 50% of atoms held and Si outermost. In rev-vdW-DF2 it had the lowest surface energy of 18 endings of 9 low-index faces that aren't polar, each in its smallest cell, at chemical potentials midway between those of the film's equilibria with its two neighbouring solids. In rev-vdW-DF2's tests of this slab with Cl, CO and an adatom, a finer k-mesh than the energies' moved an energy of adsorption by up to 0.02 eV (1.6%), a wider cell (where the site was the same) by 0.01 eV (1.2%), and more held layers by 0.09 eV (7.5%), where the percentages are of those energies' mean size.", "method": "Plane-wave PAW DFT. rev-vdW-DF2 made the structures and vibrations, from starts that learned potentials proposed, and r²SCAN+rVV10, optB88-vdW and RPBE are single points on those structures. optB88-vdW is close kin to rev-vdW-DF2, so their agreement shows little, and RPBE has no dispersion, so it binds large fragments too weakly. A star marks what is adsorbed. Each fragment is alone in its cell on a clean face, where a film that grows is crowded and rough. Energies are electronic, with no zero-point energy unless they say so. The slab is Co36Si72, with its lowest 54 atoms held, in a cell of 1.12 nm² by 25 Å, with a dipole correction. Its k-mesh is 2×2 shifted for structures and 3×3 shifted for energies, which are extrapolated from a Gaussian smearing of 0.2 eV. Each energy had a search for lower electronic states. rev-vdW-DF2's also tested for a magnet, and the other methods have spin only where it found one. Free molecules and solids were relaxed in rev-vdW-DF2 too, in cells and meshes of their own, and each method has one cutoff for them and the slab. Atoms count as bonded within 1.22 times the sum of their covalent radii plus 0.1 Å, and hollows of different stacking aren't told apart. Wavenumbers are with the slab held still, so by the reduced mass the stretch of a bond to one of its atoms is too low, by up to about half where that atom is much the lighter.", "search": "The learned potential PET-MAD relaxed 32 starts, which were made by docking it at random sites. Another learned potential relaxed 48 more starts. DFT relaxed 3 of the proposed structures.", "known_errors": ["Against 9 binding energies of H, O and small molecules on Ru, Rh and Ir, derived from measurements, the mean absolute error was 0.33 eV (29% of the mean size) in rev-vdW-DF2, 0.49 (43%) in r²SCAN+rVV10, 0.33 (29%) in optB88-vdW and 0.29 (25%) in RPBE. In rev-vdW-DF2, all of them were too strong. RPBE's error is mostly that of NH₃ and two alkanes, which it binds too weakly or not at all. In rev-vdW-DF2, 7 differences between them of over 0.2 eV (0.61 on average) were 25% off, and 100% had the right sign. So rev-vdW-DF2 missed our pass mark (0.2 eV and 25%, with differences under 50% off and 85% right in sign). Trends between faces are barely tested. No measured case had a halogen, a precursor or a large ligand, or was on Mo or a compound.", "A random 75 early fragments were searched again, about three times as hard and from another seed. In rev-vdW-DF2 that found a state over 0.1 eV lower (3% of a mean formation energy) in 6 of them, by at most 0.8 eV. The larger ones among them had had about 50 to 65 starts on PET-MAD, where later ones have 112."], "formation_energy_eV": {"reaction": "CH4(g) → C* + 2 H2(g)", "rev-vdW-DF2": 2.83, "r²SCAN+rVV10": 3.01, "optB88-vdW": 2.82, "RPBE": 3.2, "range": "0.38 eV, 13% of their mean size (0.19 eV without RPBE)", "signs": "agree"}, "in_rev-vdW-DF2": {"bonded": "C to 2 Co and 2 Si", "bonds_to_the_slab_Å": {"C1–Co(s)": [1.8, 1.92], "C1–Si(s)": [1.82, 1.91]}, "bader_charge_e": -1.67, "work_function_eV": {"clean": 5.15, "with_it": 5.01}, "d_band_centre_of_the_bonded_atoms_when_clean_eV": -1.26, "largest_move_of_a_slab_atom_Å": 1.04, "wavenumbers_cm-1": "305 584 813", "poses_and_their_eV_above_it_on_the_structures_mesh": [["C to 2 Co and 2 Si", 0.0], ["C to 2 Co and 3 Si", 0.38], ["C to 1 Co and 3 Si", 0.48]], "structure_Å": "C1 0.00 0.00 -0.24; Si(s) -1.32 -0.61 -1.48; Co(s) -1.09 1.54 -0.58; Co(s) 0.66 -1.63 -0.62; Si(s) 0.90 1.30 0.67"}, "notes_on_the_results": {"doubts": ["It moves an atom of the slab by 1.04 Å, so it doesn't simply lie on the face as that was cut."]}, "run_times": ["a search for a fragment's poses with the learned potential PET-MAD (109 atoms): 117 s on 16 vCPUs (AMD EPYC).", "relaxations with a learned potential, and not DFT (109 atoms): 6 s on one shared H100.", "rev-vdW-DF2 relaxation of a slab, 4 runs (108 to 109 atoms): 32 to 157 s each on 16 vCPUs (AMD EPYC).", "rev-vdW-DF2 single point on a slab, with a search for lower electronic states, 3 runs (108 to 109 atoms): 21 to 426 s each on 16 vCPUs (AMD EPYC).", "r²SCAN+rVV10 single point on a slab, with a search for lower electronic states, 2 runs (108 to 109 atoms): 135 to 176 s each on 16 vCPUs (AMD EPYC).", "optB88-vdW single point on a slab, with a search for lower electronic states, 2 runs (108 to 109 atoms): 38 to 74 s each on 16 vCPUs (AMD EPYC).", "RPBE single point on a slab, with a search for lower electronic states, 2 runs (108 to 109 atoms): 31 to 48 s each on 16 vCPUs (AMD EPYC).", "rev-vdW-DF2 force constants of an adsorbate by finite differences in the DFT code (109 atoms): 122 s on 16 vCPUs (AMD EPYC)."]}